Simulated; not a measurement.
{"formula": "Tl2AgScCl6", "space_group": "R-3", "property": "band gap", "method": {"name": "HSE06, without phonons or spin–orbit coupling, but for the values that name the coupling", "program": "dft"}, "notes": ["The change that spin–orbit coupling makes to the gap is from HSE06 made self-consistent with it.", "In our tests on five halides of Tl or Pb, HSE06's gap with the coupling was 0.4 to 1.0 eV narrower than the measured one.", "Coordinates of k are in the reciprocal axes of the conventional cell."], "values": {"band_gap_eV": 4.57, "gap_type": "indirect", "valence_top_at": "zone-boundary point k = (0.5, 0, 0.5)", "conduction_bottom_at": "zone-boundary point k = (0, 0, 1.5)", "least_direct_gap_eV": 4.63, "least_direct_gap_at": "zone-boundary point k = (0, 0, 1.5)", "band_gap_with_spin_orbit_eV": 4.43, "least_direct_gap_with_spin_orbit_eV": 4.48}, "structure": {"cell": {"a": 7.311, "c": 16.948}, "sites": [["Tl", "6c", 0, 0, 0.2483], ["Ag", "3a", 0, 0, 0], ["Sc", "3b", 0, 0, 0.5], ["Cl", "18f", 0.0204, 0.4452, 0.25]], "relaxed_in": "r²SCAN+rVV10", "starting_structure": "a calculated one from the Open Quantum Materials Database"}, "ground_state": {"method": "r²SCAN+rVV10", "program": "dft", "energy_above_hull_meV_per_atom": 5, "band_gap_eV": 3.4, "band_gap_with_spin_orbit_eV": 3.28, "magnetic_order": "none"}, "notes_on_the_results": {"notes": ["The remaining notes are on the crystal's structure and ground state.", "The crystal lies 5 meV per atom above another structure of this formula, one from Alexandria in space group P2_1/c."], "on_the_method": {"known_error": "In our tests on ten ionic halides to which it gave 4 to 6 eV, HSE06 was 1.1 to 2.6 eV narrower than the measured band gap."}}, "run_times": {"this_property": ["HSE06 single point with band energies, 2 runs (10 atoms): 11 s (16 k-points, bands at 2 k-points) and 32 s (3×3×3 k-mesh, bands at 3 k-points) on 16 vCPUs (Intel Xeon).", "HSE06+SOC single point with band energies (10 atoms, 16 k-points, bands at 2 k-points): 1.7 min on 16 vCPUs (Intel Xeon).", "Together these used 39 vCPU-minutes."]}}